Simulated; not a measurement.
{"formula": "Mn6O7F5", "space_group": "C2", "property": "altermagnetism and spin splitting", "method": {"name": "r²SCAN+U (U = 1.7 eV on Mn)", "program": "dft", "known_error": "Its classing of a given order agreed with a second analysis for all 137 antiferromagnets in our tests, so it is as sure as the calculated order and structure."}, "notes": ["The remaining notes are on the crystal's structure and ground state.", "In our tests on oxides, the gap in r²SCAN with a U missed measured ones by 0.5 eV on average, and was about as often too wide as too narrow.", "r²SCAN+U can choose the wrong magnetic order, or give one to a crystal that really has none."], "values": {"is_altermagnet": false, "largest_spin_moment_within_a_sphere_μB": 3.37}, "structure": {"cell": {"a": 9.184, "b": 6.28, "c": 7.443, "beta": 115.84}, "sites": [["Mn", "2a", 0, 0, 0], ["Mn", "2b", 0, 0.034, 0.5], ["Mn", "4c", 0.1667, 0.5311, 0.6743], ["Mn", "4c", 0.186, 0.5299, 0.1554], ["O", "2a", 0, 0.7037, 0], ["O", "4c", 0.158, 0.2265, 0.6631], ["O", "4c", 0.1579, 0.8387, 0.6678], ["O", "4c", 0.2195, 0.0199, 0.0537], ["F", "2a", 0, 0.3182, 0], ["F", "4c", 0.0788, 0.5306, 0.3851], ["F", "4c", 0.0931, 0.0338, 0.3193]], "relaxed_in": "r²SCAN+U (U = 1.7 eV on Mn)", "starting_structure": "a calculated one from the Materials Project"}, "ground_state": {"method": "r²SCAN+U", "program": "dft", "energy_above_hull_meV_per_atom": 45, "magnetic_order": "antiferromagnetic"}, "notes_on_the_results": {"notes": ["In the calculated order, spins are opposed in all of the Mn2–Mn4 pairs at 2.91 Å and in none of the Mn1–Mn3 pairs at 2.97 Å. An element's sites are numbered as they come in the structure. The real crystal's pattern can be another.", "It isn't an altermagnet, since a translation takes one spin's atoms to the other's, which makes the two spins' bands the same at every k-point. None of the orders that were searched is one.", "The remaining notes are on the crystal's structure and ground state.", "Another structure of this formula, one from the Materials Project in space group Cm, lies 18 meV per atom below the crystal."]}}